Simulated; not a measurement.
{"formula": "ZrTe2", "space_group": "P-3m1", "property": "vacancy", "of": {"defect": "Zr vacancy", "charge": 0}, "method": {"name": "r²SCAN+rVV10 supercell, relaxed in a fixed cell", "program": "dft", "known_error": "In 25 pure metals the vacancy's energy was 0.3 eV from the measured one on average and up to 1.1 eV off; no alloy or metallic compound was checked, and of magnetic compounds only two oxides, whose O vacancies were 0.3 and 0.9 eV too high."}, "notes": ["It is in a supercell of 54 atoms that repeats every 12.0 Å.", "In the compound the chemical potential of Zr is at most its element's, and wherever it is lower, the vacancy costs less by as much.", "The values leave out spin–orbit coupling."], "values": {"formation_energy_with_its_atom_put_in_its_element_eV": 5.08, "the_same_with_no_atom_moved_eV": 5.35, "element_as": "ω-Zr (space group P6/mmm, lower in r²SCAN+rVV10 than its usual form)", "change_of_net_moment_muB": 0.0}, "structure": {"cell": {"a": 3.991, "c": 6.723}, "sites": [["Zr", "1a", 0, 0, 0], ["Te", "2d", "1/3", "2/3", 0.2631]], "relaxed_in": "r²SCAN+rVV10", "starting_structure": "a calculated one from the Materials Project"}, "ground_state": {"method": "r²SCAN+rVV10", "program": "dft", "energy_above_hull_meV_per_atom": 0, "magnetic_order": "none"}, "notes_on_the_results": {"notes": ["Relaxing moves the nearest atoms: 6 Te by between 2.00 Å inwards and 0.13 Å outwards. The distances that shorten by 0.4 Å or more, to under 3.6 Å, are 2 Te–Te from 4.22 to 2.86 Å and 2 Te–Te from 3.99 to 3.29 Å.", "A learned potential (PET-OMat) gave DFT its first guess. It also pushed the atoms around this vacancy to look for other minima, and the lowest that it reached in that way led DFT to the form that counts. Such a search can miss a still lower one. Also relaxed: the same site from its first guess, 0.18 eV higher (its largest move is Te's 0.08 Å).", "The remaining notes are on the crystal's structure and ground state.", "Spin–orbit coupling takes the ground state's density of states at the Fermi level from 0.20 to 0.26 per eV per atom."]}, "run_times": {"this_property": ["The learned potential PET-OMat, relaxations of a supercell with a vacancy (53 atoms, 1 defect position): 31 s on 16 vCPUs (Intel Xeon).", "r²SCAN+rVV10 relaxation in a fixed cell, 3 runs (18 k-points): from 3.1 min (53 atoms, 4 steps) to 21 min (53 atoms, 8 steps) on 16 vCPUs (AMD EPYC), summing to 32 min.", "r²SCAN+rVV10 single point, 7 runs (53 atoms): from 36 s (18 k-points) to 24 min (5×5×5 k-mesh) on 16 vCPUs, summing to 52 min.", "r²SCAN+rVV10 single point, 2 runs (3 atoms): 4 s (324 k-points) and 11 s (2,250 k-points) on 4 vCPUs (AMD EPYC).", "Together these used 23 vCPU-hours.", "Its runs, timed or not, include those on the perfect crystal, but not any shared ones behind its element's energy."]}}